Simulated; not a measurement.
{"series": "Al(CH3CH(CH2)CH3)2* + TiCpCl3* → Al(CH3CH(CH2)CH3)2Cl* + TiCpCl2* (CH3CH(CH2)CH3 is isobutyl, C4H9) (Cp is cyclopentadienyl, C5H5), on the clean faces of conductors", "what_changes": "the face", "about": "These values are gathered from the members' own records, and the series may have further members that aren't given here. A pair of members is compared in the methods that have both. The methods disagree on it if two put it in opposite orders, each by more than any stated margin, and it's otherwise too close to tell if one is within that margin. Signs are counted likewise. A percentage is null where the mean size is within the margin. Agreement between methods doesn't show that they're right.", "quantities": [{"quantity": "the reaction's energy, in eV", "methods_and_checks": ["Plane-wave PAW DFT. rev-vdW-DF2 made the structures and vibrations, from starts that learned potentials proposed, and r²SCAN+rVV10, optB88-vdW and RPBE are single points on those structures. optB88-vdW is close kin to rev-vdW-DF2, so their agreement shows little, and RPBE has no dispersion, so it binds large fragments too weakly. A star marks what is adsorbed. Each fragment is alone in its cell on a clean face, where a film that grows is crowded and rough. Energies are electronic, with no zero-point energy unless they say so. Against 9 binding energies of H, O and small molecules on Ru, Rh and Ir, derived from measurements, the mean absolute error was 0.33 eV (29% of the mean size) in rev-vdW-DF2, 0.49 (43%) in r²SCAN+rVV10, 0.33 (29%) in optB88-vdW and 0.29 (25%) in RPBE. In rev-vdW-DF2, all of them were too strong. RPBE's error is mostly that of NH₃ and two alkanes, which it binds too weakly or not at all. In rev-vdW-DF2, 7 differences between them of over 0.2 eV (0.61 on average) were 25% off, and 100% had the right sign. So rev-vdW-DF2 missed our pass mark (0.2 eV and 25%, with differences under 50% off and 85% right in sign). Trends between faces are barely tested. No measured case had a halogen, a precursor or a large ligand, or was on Mo or a compound. In all 26 whole reactions that were checked against tabulated enthalpies (of metal halides, carbonyls and RuO₄), all four methods put the way from the gaseous precursor to the film too far uphill, by a mean 1.6 to 1.9 eV a molecule (47% to 57% of the mean size). Their spread doesn't show this error, and how it's shared among the steps is unknown."], "members": [{"member": "Al₃Ti(110)", "note": "TiCpCl3* is taken as it lands from the gas, with no full bond from its Ti to the slab. A form with one may be much lower, and may be the one in which it lands on another face. TiCpCl3* has a moment in r²SCAN+rVV10 that differs from rev-vdW-DF2's by over 2 μB, so that energy may include the slab's own magnetism. TiCpCl2* has a moment in r²SCAN+rVV10 that differs from rev-vdW-DF2's by over 2 μB, so that energy may include the slab's own magnetism.", "rev-vdW-DF2": -0.96, "r²SCAN+rVV10": -1.02, "optB88-vdW": -0.83, "RPBE": -0.25}, {"member": "γ-TiAl(110)", "note": "TiCpCl3* is taken as it lands from the gas, with no full bond from its Ti to the slab. A form with one may be much lower, and may be the one in which it lands on another face. TiCpCl3* has a moment, but r²SCAN+rVV10 would make the whole slab a magnet. So that method ran without spin, and its energy includes rev-vdW-DF2's change with spin, of -0.10 eV. TiCpCl3* has a moment in RPBE that differs from rev-vdW-DF2's by over 2 μB, so that energy may include the slab's own magnetism. TiCpCl2* has a moment, but r²SCAN+rVV10 would make the whole slab a magnet. So that method ran without spin, and its energy includes rev-vdW-DF2's change with spin, of -0.02 eV. TiCpCl2* has a moment in RPBE that differs from rev-vdW-DF2's by over 2 μB, so that energy may include the slab's own magnetism.", "rev-vdW-DF2": -1.01, "r²SCAN+rVV10": -1.11, "optB88-vdW": -0.92, "RPBE": -0.44}], "agreement": {"margin": 0.05, "all methods but RPBE": {"on_each_member's_sign": {"agree": 2, "disagree": 0}, "on_each_pair's_order": {"agree": 0, "disagree": 0, "too_close_to_tell": 1}}, "all methods": {"on_each_member's_sign": {"agree": 2, "disagree": 0}, "on_each_pair's_order": {"agree": 0, "disagree": 0, "too_close_to_tell": 1}}, "r²SCAN+rVV10 against rev-vdW-DF2": {"on_each_member's_sign": {"agree": 2, "disagree": 0}, "on_each_pair's_order": {"agree": 0, "disagree": 0, "too_close_to_tell": 1}, "mean_difference": -0.08, "mean_absolute_difference_as_percent_of_the_mean_size": 8.1, "mean_absolute_difference_in_changes_between_members_as_percent_of_their_mean_size": 80.0}, "optB88-vdW against rev-vdW-DF2": {"on_each_member's_sign": {"agree": 2, "disagree": 0}, "on_each_pair's_order": {"agree": 0, "disagree": 0, "too_close_to_tell": 1}, "mean_difference": 0.11, "mean_absolute_difference_as_percent_of_the_mean_size": 11.2, "mean_absolute_difference_in_changes_between_members_as_percent_of_their_mean_size": 80.0}, "RPBE against rev-vdW-DF2": {"on_each_member's_sign": {"agree": 2, "disagree": 0}, "on_each_pair's_order": {"agree": 0, "disagree": 0, "too_close_to_tell": 1}, "mean_difference": 0.64, "mean_absolute_difference_as_percent_of_the_mean_size": 65.0, "mean_absolute_difference_in_changes_between_members_as_percent_of_their_mean_size": 280.0}}}, {"quantity": "the barrier, as the rise from the reactants to the highest of them, the top and the products, in eV", "methods_and_checks": ["Plane-wave PAW DFT. rev-vdW-DF2 made the structures and vibrations, from starts that learned potentials proposed, and r²SCAN+rVV10, optB88-vdW and RPBE are single points on those structures. optB88-vdW is close kin to rev-vdW-DF2, so their agreement shows little, and RPBE has no dispersion, so it binds large fragments too weakly. A star marks what is adsorbed. Each fragment is alone in its cell on a clean face, where a film that grows is crowded and rough. Energies are electronic, with no zero-point energy unless they say so. Against 15 barriers of small molecules on Ru, Rh, Ir and NiAl, derived from measurements (three are those of functionals that match molecular beams, one of them RPBE), the mean absolute error was 0.41 eV (46% of the mean size) in rev-vdW-DF2, 0.50 (55%) in r²SCAN+rVV10, 0.35 (39%) in optB88-vdW and 0.16 (18%) in RPBE. On average rev-vdW-DF2 put the 7 from the gas 0.56 eV (77%) too low, the 5 splittings on the surface 0.29 eV (31%) too low and the 3 recombinations 0.28 eV (22%) too high. In rev-vdW-DF2, 29 differences between them of over 0.2 eV (0.87 on average) were 58% off, and 86% had the right sign. So rev-vdW-DF2 missed our pass mark (0.2 eV and 25%, with differences under 50% off and 85% right in sign). RPBE met it. Trends between faces are barely tested. No measured case had a halogen, a precursor or a large ligand, or was on Mo or a silicide. In all 26 whole reactions that were checked against tabulated enthalpies (of metal halides, carbonyls and RuO₄), all four methods put the way from the gaseous precursor to the film too far uphill, by a mean 1.6 to 1.9 eV a molecule (47% to 57% of the mean size). Their spread doesn't show this error, and how it's shared among the steps is unknown."], "members": [{"member": "Al₃Ti(110)", "note": "TiCpCl3* is taken as it lands from the gas, with no full bond from its Ti to the slab. A form with one may be much lower, and may be the one in which it lands on another face. TiCpCl3* has a moment in r²SCAN+rVV10 that differs from rev-vdW-DF2's by over 2 μB, so that energy may include the slab's own magnetism. TiCpCl2* has a moment in r²SCAN+rVV10 that differs from rev-vdW-DF2's by over 2 μB, so that energy may include the slab's own magnetism. The top had the program's warning on its electronic state: unconfirmed state. The minimum just before the top, with the reactants side by side, lies 0.17 eV below them apart, so the barrier from there is that much higher.", "rev-vdW-DF2": 0.0, "r²SCAN+rVV10": 0.0, "optB88-vdW": 0.0, "RPBE": 0.53}, {"member": "γ-TiAl(110)", "note": "On the lowest proposed path DFT couldn't converge this step's saddle, so the barrier is only an estimate, which may be too high or too low. TiCpCl3* is taken as it lands from the gas, with no full bond from its Ti to the slab. A form with one may be much lower, and may be the one in which it lands on another face. TiCpCl3* has a moment, but r²SCAN+rVV10 would make the whole slab a magnet. So that method ran without spin, and its energy includes rev-vdW-DF2's change with spin, of -0.10 eV. TiCpCl3* has a moment in RPBE that differs from rev-vdW-DF2's by over 2 μB, so that energy may include the slab's own magnetism. TiCpCl2* has a moment, but r²SCAN+rVV10 would make the whole slab a magnet. So that method ran without spin, and its energy includes rev-vdW-DF2's change with spin, of -0.02 eV. TiCpCl2* has a moment in RPBE that differs from rev-vdW-DF2's by over 2 μB, so that energy may include the slab's own magnetism. The top has a moment, but r²SCAN+rVV10 would make the whole slab a magnet. So that method ran without spin, and its energy includes rev-vdW-DF2's change with spin, of -0.05 eV. The top has a moment in RPBE that differs from rev-vdW-DF2's by over 2 μB, so that energy may include the slab's own magnetism.", "r²SCAN+rVV10": 0.52, "optB88-vdW": 0.47, "RPBE": 0.92}]}]}